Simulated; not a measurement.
{"formula": "Rb4IO6", "space_group": "R-3c", "property": "Bader charges", "method": {"name": "r²SCAN, with Bader's analysis of the density", "program": "our DFT code", "known_error": "In our tests on over 100 crystals, our DFT code's and VASP's mean charges of an element differed by 0.01 e in the median, and by about 0.3 e at most, in perchlorates, where our DFT code's match a calculation with all the electrons."}, "notes": ["A Bader charge is not an oxidation state: in a salt it's usually smaller, and in an alloy it also counts how the atoms share the space.", "Our own script averages the atoms' charges, and gives any maximum of the density on a bond between two like atoms of a non-metal or metalloid to those atoms.", "Electrons between the atoms, as in an electride, count as an atom's unless the density has a maximum there.", "The values leave out spin–orbit coupling.", "The remaining notes are on the crystal's structure and ground state.", "Without a U, r²SCAN can turn an insulating oxide or halide with moments into a metal.", "r²SCAN can give a metal moments that are too large, or that the real one lacks, and can choose the wrong order."], "caution": "The crystal's structure or ground state is in some doubt; see the notes after the results.", "structure": {"cell": {"a": 10.622, "c": 13.708}, "sites": [["Rb", "6a", 0, 0, 0.25], ["Rb", "18e", 0.349, 0, 0.25], ["I", "6b", 0, 0, 0], ["O", "36f", 0.0123, 0.1513, 0.4207]], "relaxed_in": "r²SCAN", "starting_structure": "a calculated one from the Alexandria database"}, "values": {"mean_charges_e": {"Rb": 0.86, "I": 3.59, "O": -1.17}, "mean_basin_volumes_Å3": {"Rb": 26.8, "I": 8.4, "O": 17.0}}, "ground_state": {"method": "r²SCAN", "program": "our DFT code", "energy_above_hull_meV_per_atom": 43, "magnetic_order": "ferromagnetic", "kind_of_order_is_decided_in_this_method": false}, "notes_on_the_results": {"notes": ["The basins leave out 2% of the cell, where the density is under 0.001 electrons per bohr³.", "The remaining notes are on the crystal's structure and ground state.", "The magnetic order is undecided, since the lowest states are too close to rank with confidence.", "The ground state's Fermi level lies about 0.1 eV below a gap of about 2.7 eV, with 2 holes between them for every 22 atoms."]}, "run_times": {"this_property": ["Our DFT code, r²SCAN single point with Bader charges (22 atoms, 256 k-points, spin-polarised): 64 s on 16 vCPUs (Intel Xeon)."]}}